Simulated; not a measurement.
{"formula": "Ge(BF4)2", "space_group": "C2/m", "property": "refractive index and optical absorption", "method": {"name": "r²SCAN+rVV10 by independent particles, moved to HSE06's gap, without excitons, local fields, phonons or spin–orbit coupling", "program": "dft", "known_error": "In our tests on 54 crystals with direct gaps over 1.2 eV, it missed the refractive index measured below the gap by 3% on average, while Abbe numbers were about a quarter too high, and absorption near the edge was often only half the measured."}, "notes": ["Local fields would lower the index and the absorption most for light polarised perpendicular to its chains.", "The onsets rest on HSE06's gap, which is too narrow in such halides, and leave out excitons, which lower a real edge and so take back part of that error. In our tests on five, that gap lay from 1.5 eV under the measured edge of absorption to 0.3 above it.", "Coordinates of k are in the reciprocal axes of the conventional cell.", "The remaining notes are on the crystal's structure and ground state.", "The gap of a halide in r²SCAN+rVV10 is typically 25 to 35% too narrow, by our tests."], "caution": "The crystal's structure or ground state is in some doubt; see the notes after the results.", "values": {"refractive_index_at_long_wavelengths": 1.54, "electronic_permittivity": 2.38, "refractive_index_at_589_nm": 1.56, "refractive_index_at_589_nm_by_polarisation": {"along b": 1.54, "at 48° from a": 1.54, "at 27° from c": 1.59}, "birefringence_at_long_wavelengths": 0.048, "birefringence_at_589_nm": 0.048, "abbe_number": 52, "onset_of_direct_absorption_at_1_per_μm_eV": 6.93, "onset_above_band_gap_eV": 0.05, "onset_of_direct_absorption_at_10_per_μm_eV": 6.95, "direct_absorption_at_589_nm_per_μm": 0, "efficiency_of_an_ideal_solar_cell_0.5_μm_thick_by_direct_absorption_percent": 0.0}, "structure": {"cell": {"a": 9.254, "b": 5.004, "c": 5.554, "beta": 110.54}, "sites": [["Ge", "2a", 0, 0, 0], ["B", "4i", 0.2027, 0, 0.69], ["F", "4i", 0.163, 0, 0.4203], ["F", "4i", 0.3619, 0, 0.8052], ["F", "8j", 0.137, 0.2237, 0.7658]], "relaxed_in": "r²SCAN+rVV10", "starting_structure": "a calculated one from the Alexandria database"}, "ground_state": {"method": "r²SCAN+rVV10", "program": "dft", "energy_above_hull_meV_per_atom": 40, "magnetic_order": "none"}, "notes_on_the_results": {"notes": ["Every transition is moved up by 1.17 eV, which makes the least direct gap 6.93 eV, as in HSE06. The band gap in HSE06 is 6.88 eV, and without phonons nothing is absorbed between the two.", "The transition across r²SCAN+rVV10's least direct gap, at the zone-boundary point k = (0.5, 0.5, −0.5), is allowed: its Kane energy 2|p|²/m is 1.51 eV, as a mean over polarisations.", "Some polarisation reaches 1 per μm at 6.93 eV, and at 7.14 eV all of them do, a spread of 0.21 eV. The first polarisation lies along b and the last at 24° from a, 90° apart.", "Up to 14 eV, the mean ε₂, smoothed by 0.1 eV, has 5 peaks, of which the lowest in energy and the most prominent are 4.1 at 7.6 eV, 3.6 at 8.9 eV, 1.8 at 10.1 eV and 0.81 at 11.9 eV.", "The remaining notes are on the crystal's structure and ground state.", "The crystal's relaxation moved far from the starting structure.", "Another structure of this formula, one built by analogy with a form of SnB₂F₈, in space group C2, whose strongest bonds, judged by their lengths, form layers, lies 39 meV per atom below the crystal."]}, "run_times": {"this_property": ["HSE06 single point with band energies (11 atoms, 48 k-points, bands at 4 k-points): 10 s on 16 vCPUs (AMD EPYC).", "r²SCAN+rVV10 single point with independent-particle optics (11 atoms, 144 k-points, 72-point k-mesh for the optics, 69 bands, k·p interpolation between the k-points): 28 s on 4 vCPUs (AMD EPYC).", "r²SCAN+rVV10 single point with independent-particle optics (11 atoms, 144 k-points, 1 k-point for the optics, 21 empty bands): 15 s on 4 vCPUs (AMD EPYC).", "Together these used 5.5 vCPU-minutes."]}}